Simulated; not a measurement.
{"formula": "HfTaSn", "space_group": "I4/mmm", "property": "surface energy and work function", "of": {"face": "(0 0 1)", "termination": "Hf, with Sn at 0.43 Å beneath it as cut"}, "method": {"name": "r²SCAN on a slab", "program": "dft", "known_error": "In our r²SCAN tests, work functions were 0.2 eV too low on average and up to 0.7 (37 faces of 16 crystals), and five elements' mean surface energies within 21% of measurement; compounds' are untested."}, "notes": ["The surface stress is rough: in our test on one face of a metal, it went from 0.8 to 1.9 N/m with the mesh and the thickness.", "The cut breaks 24.3 Hf–Hf (3.80 Å) and 12.2 Hf–Sn (2.92 Å) bonds per nm², for the two new faces together.", "The slab is bare and stoichiometric. A learned potential (PET-OMat) chose its cut and starting positions, from which r²SCAN relaxed it. A reconstruction may have been missed, and no other thickness was tried.", "The values leave out spin–orbit coupling."], "values": {"surface_energy_J_per_m2": 1.15, "work_function_eV": 3.71, "tensile_surface_stress_averaged_over_directions_N_per_m": -1.9, "outer_atoms_move_out_from_slab_middle_A": {"Hf": -0.33}}, "structure": {"cell": {"a": 4.055, "c": 15.171}, "sites": [["Hf", "4e", 0, 0, 0.1679], ["Ta", "4c", 0, 0.5, 0], ["Sn", "4e", 0, 0, 0.3604]], "relaxed_in": "r²SCAN", "starting_structure": "a calculated one from the Alexandria database", "slab": {"atoms": 12, "thickness_A": 15.2, "surface_cell": {"a": 4.06, "b": 4.06, "gamma": 90.0}}}, "ground_state": {"method": "r²SCAN", "program": "dft", "energy_above_hull_meV_per_atom": 11, "magnetic_order": "none"}, "run_times": {"this_property": ["The learned potential PET-OMat, first guess at the structure, which DFT may not use (6 atoms): 9 s on 4 vCPUs (AMD EPYC).", "The learned potential PET-OMat, screening and relaxations of candidate slabs, 3 runs (at most 112 atoms): from 42 s (1 face) to 3.0 min (12 faces) on 16 vCPUs, summing to 4.5 min.", "r²SCAN relaxation in a fixed cell, 6 runs (cell with vacuum): from 12 s (12 atoms, 81 k-points, 5 steps) to 3.8 min (48 atoms, 25 k-points, 6 steps) on 16 vCPUs, summing to 13 min.", "r²SCAN single point, 4 runs: from 53 s (12 atoms, 196 k-points, cell with vacuum) to 2.4 min (6 atoms, 1,666 k-points) on 4 vCPUs (Intel Xeon), summing to 6.7 min.", "r²SCAN single point, 6 runs: from 99 s (12 atoms, 833 k-points) to 5.3 min (48 atoms, 49 k-points, cell with vacuum) on 16 vCPUs (Intel Xeon), summing to 18 min.", "Together these used 10 vCPU-hours.", "These runs were for 6 cuts of its faces together."]}}